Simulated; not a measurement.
{"formula": "Rb2CaVF6", "space_group": "Fm-3m", "property": "magnetic ground state among collinear orders", "method": {"name": "r²SCAN+U (U = 1 eV on V)", "program": "dft", "known_error": "On oxides and halides with a U in our tests, it told rightly whether a magnet has a net moment or is an antiferromagnet in 158 of 184, missed measured ordered moments by 0.3 μB on average, and gave an order to 10 of 11 that really have none. Its competing phases and elements may have used any of our builds. Put on one zero, their energies agreed within 0.13 meV per atom in nine of ten, but about one magnetic run in fifty ended in another state."}, "notes": ["The moments are spins alone, and a site's is that within a sphere whose radius is about 0.4 of its atom's shortest bond.", "In our tests on five chlorides and bromides, the gap in r²SCAN with a U was up to 1.5 eV too narrow. We have tested no fluoride, whose gap may be several eV too narrow."], "caution": "Some of these results are doubtful; see the notes after them.", "values": {"magnetic_order": "antiferromagnetic", "kind_of_order_is_decided_in_this_method": false, "net_moment_μB_per_formula_unit": 0.0, "site_moments_μB": {"V": [2.27, -2.27]}, "list_of_orders": [{"order": "the ground state's order (spins opposed in 2/3 of the V–V pairs at 6.10 Å)", "energy_meV_per_magnetic_atom": -0.3}, {"order": "spins opposed in half of the V–V pairs at 6.10 Å", "energy_meV_per_magnetic_atom": -0.3}, {"order": "parallel spins", "energy_meV_per_magnetic_atom": 0}, {"order": "no moments", "energy_meV_per_magnetic_atom": 3711}]}, "structure": {"cell": {"a": 8.62}, "sites": [["Rb", "8c", 0.25, 0.25, 0.25], ["Ca", "4a", 0, 0, 0], ["V", "4b", 0.5, 0.5, 0.5], ["F", "24e", 0.2581, 0, 0]], "relaxed_in": "r²SCAN+U (U = 1 eV on V)", "starting_structure": "a calculated one from the Alexandria database"}, "ground_state": {"method": "r²SCAN+U", "program": "dft", "energy_above_hull_meV_per_atom": 0}, "notes_on_the_results": {"notes": ["By their coarse meshes of k-points, the list's energies can be several meV off.", "The lowest orders that were compared lie within 1 meV per magnetic atom of each other, so in this method the crystal would order only below about 10 K, if at all, unless other pairs of spins couple more strongly.", "The magnetic order is undecided, since the lowest states are too close to rank with confidence. One of them has a net moment of 3.0 μB per formula unit, and the values are for another. Spins are opposed in 2/3 of the V–V pairs at 6.10 Å and in none at 8.62 Å. The spins form alternating (100) layers, 4.3 Å apart. With its spins parallel, the net moment is 3.00 μB per formula unit, which counts the spin outside the spheres too.", "This is the lowest state found from four collinear starts. The list's distances and energies, per V, are from rougher runs with fewer k-points, on the structure relaxed from parallel spins. With the full k-points, and relaxed only where that promised a gain, this state lies 0.3 meV per V below parallel spins. Relaxing this order promised next to no gain, so its structure is the one to which the parallel start relaxed. The gap depends on the order: in r²SCAN+U and on the same k-points, another state, with a net moment of 3.0 μB per formula unit, has a gap that is 0.09 eV narrower. In the list, the state at +3711 is a metal."]}}